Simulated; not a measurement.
{"formula": "Gd2ZnGa3", "space_group": "Cm", "property": "relaxed structure and formation energy", "method": {"name": "r²SCAN", "program": "dft", "known_error": "On alloys and other crystals with few anions or none in our tests, it missed measured formation enthalpies by 0.05 eV per atom and volumes by 1.5% on average. Its competing phases and elements may have used any of our builds. Put on one zero, their energies agreed within 0.13 meV per atom in nine of ten, but about one magnetic run in fifty ended in another state."}, "notes": ["A learned potential took the relaxation's first steps, and DFT finished it. No distortion of lower symmetry was looked for, except any that an order of spins or orbitals brings, so the crystal may be unstable against one.", "The hull is built from a list of measured and predicted phases of these elements, in the same method. Most of those were relaxed by a learned potential and then loosely by DFT, which in a few left the potential's cell as it was.", "The states at the Fermi level are averaged over about 0.1 eV.", "A label such as Gd1 counts that element's sites, in the structure's order.", "The formation energy is relative to ferromagnetic hcp Gd, hcp Zn and α-Ga.", "Our list of phases has no other structure of this formula, so none was compared.", "r²SCAN can choose the wrong magnetic order in a metal."], "structure": {"cell": {"a": 10.523, "b": 4.371, "c": 7.265, "beta": 133.5}, "sites": [["Gd", "2a", 0, 0, 0], ["Gd", "2a", 0.0827, 0, 0.5836], ["Zn", "2a", 0.3746, 0, 0.1801], ["Ga", "2a", 0.3792, 0, 0.5795], ["Ga", "2a", 0.6998, 0, 0.4039], ["Ga", "2a", 0.7066, 0, 1.0049]], "relaxed_in": "r²SCAN", "before_relaxation": {"source": "a calculated one, made by putting other elements into a structure from the Materials Project or the Crystallography Open Database and relaxing it with the learned potential PET-OMat", "space_group": "Cm", "cell": {"a": 10.573, "b": 4.474, "c": 7.278, "beta": 133.45}, "sites": [["Gd", "2a", 0, 0, 0], ["Gd", "2a", 0.069, 0, 0.5694], ["Zn", "2a", 0.3662, 0, 0.1703], ["Ga", "2a", 0.3709, 0, 0.5722], ["Ga", "2a", 0.692, 0, 0.4053], ["Ga", "2a", 0.6997, 0, 0.9927]]}}, "values": {"formation_energy_eV_per_atom": -0.67, "energy_above_hull_meV_per_atom": 16, "cohesive_energy_eV_per_atom": 3.68, "band_gap_eV": 0.0, "states_at_fermi_level_per_eV_per_atom": 0.23, "unenhanced_sommerfeld_coefficient_mJ_per_K2_per_mol_of_atoms": 0.53, "density_g_per_cm3": 8.07, "volume_Å3_per_atom": 20.2, "magnetic_order": "ferromagnetic", "kind_of_order_is_decided_in_this_method": true, "net_moment_μB_per_formula_unit": 15.26, "dimensions_of_bonding": 3, "is_polar": true, "nearest_neighbours_Å": {"Zn–Ga": 2.53, "Ga–Ga": 2.58, "Gd–Ga": 3.05}, "neighbours": {"Gd1": "9 Ga at 3.05 to 3.24 Å, 3 Zn (1 at 3.19 and 2 at 3.26 Å) and 2 Gd at 3.68 and 3.69 Å", "Gd2": "9 Ga at 3.05 to 3.27 Å, 3 Zn (2 at 3.05 and 1 at 3.14 Å) and 2 Gd at 3.68 and 3.69 Å", "Zn": "4 Ga (2 at 2.53, 1 at 2.59 and 1 at 2.87 Å) and 6 Gd at 3.05 to 3.26 Å", "Ga1": "3 Ga (2 at 2.58 and 1 at 2.60 Å), 1 Zn at 2.87 Å and 6 Gd at 3.05 to 3.24 Å", "Ga2": "3 Ga (2 at 2.58 and 1 at 2.95 Å), 1 Zn at 2.59 Å and 6 Gd at 3.05 to 3.27 Å", "Ga3": "2 Zn at 2.53 Å, 2 Ga at 2.60 and 2.95 Å and 6 Gd at 3.07 to 3.23 Å"}, "lowest_mixture_of_other_formulas": [{"formula": "GdGa2", "space_group": "P6/mmm", "share_of_atoms": 0.5, "formation_energy_eV_per_atom": -0.743, "structure_is_from": "the Materials Project"}, {"formula": "GdZnGa", "space_group": "P6_3mc", "share_of_atoms": 0.5, "formation_energy_eV_per_atom": -0.629, "structure_is_by_analogy": true}], "energy_above_that_mixture_meV_per_atom": 16}, "notes_on_the_results": {"notes": ["Its electrons could fill whole bands, but these overlap the next by at least 1.23 eV."]}, "run_times": {"relaxation_and_ground_state": ["The learned potential PET-OMat, first guess at the structure, which DFT may not use (6 atoms): 7 s on 4 vCPUs (Intel Xeon).", "r²SCAN single point, 5 runs (6 atoms, spin-polarised): from 14 s (75 k-points) to 37 s (320 k-points, light settings) on 4 vCPUs (Intel Xeon), summing to 1.8 min.", "r²SCAN single point, 13 runs (spin-polarised): from 14 s (12 atoms, 144 k-points, light settings) to 40 s (12 atoms, 160 k-points, light settings) on 16 vCPUs, summing to 4.9 min.", "r²SCAN relaxation, 3 runs (spin-polarised): from 32 s (6 atoms, 320 k-points, 6 steps) to 65 s (12 atoms, 160 k-points, 7 steps) on 16 vCPUs (Intel Xeon), summing to 2.3 min.", "r²SCAN single point with band energies (6 atoms, 768 k-points, bands at 546 k-points, spin-polarised): 65 s on 16 vCPUs (Intel Xeon).", "Together these used 2.3 vCPU-hours."]}}